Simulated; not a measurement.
{"formula": "CoPt", "space_group": "I4_1/amd", "property": "relaxed structure and formation energy", "method": {"name": "r²SCAN", "program": "dft", "known_error": "On magnetic metals in our tests, it missed measured formation enthalpies by 0.08 eV per atom and volumes by 2% on average. Its competing phases and elements may have used any of our builds. Put on one zero, their energies agreed within 0.13 meV per atom in nine of ten, but about one magnetic run in fifty ended in another state."}, "notes": ["A learned potential took the relaxation's first steps, and DFT finished it. No distortion of lower symmetry was looked for, except any that an order of spins or orbitals brings, so the crystal may be unstable against one.", "The values with spin–orbit coupling rest on a further run, with no atom moved and the spins started along c. All the others leave it out.", "The hull is built from a list of measured and predicted phases of these elements, in the same method. Most of those were relaxed by a learned potential and then loosely by DFT, which in a few left the potential's cell as it was.", "In our tests the cohesive energies of 22 transition metals missed by 0.4 eV per atom on average, and a compound carries its elements' errors in proportion.", "The states at the Fermi level are averaged over about 0.1 eV.", "The formation energy is relative to ferromagnetic fcc Co (lower in r²SCAN than its usual form) and fcc Pt.", "r²SCAN puts the magnetic metals Cr, Fe and Co too low in energy beside many of their compounds, so one that has been made can seem unstable, most of all where that element is among its competing phases. In our tests, the formation energies of CoSb, Co₂P, Zr₂Co, HfCo₂, FeGe, FeSi and Cr₃Si lay about 0.1 to 0.2 eV per atom above measured ones, but those of Pt's alloys with Cr or Fe (CrPt₃, FePt, FePt₃ and Fe₃Pt) lay about as far below.", "r²SCAN can give a metal moments that are too large, or that the real one lacks, and can choose the wrong order."], "structure": {"origin_choice": 2, "cell": {"a": 3.788, "c": 7.453}, "sites": [["Co", "4a", 0, 0.75, 0.125], ["Pt", "4b", 0, 0.25, 0.375]], "relaxed_in": "r²SCAN", "before_relaxation": {"source": "a calculated one from the Alexandria database", "space_group": "I4_1/amd", "origin_choice": 2, "cell": {"a": 3.774, "c": 7.611}, "sites": [["Co", "4a", 0, 0.75, 0.125], ["Pt", "4b", 0, 0.25, 0.375]]}}, "values": {"formation_energy_eV_per_atom": -0.096, "energy_above_hull_meV_per_atom": 43, "cohesive_energy_eV_per_atom": 5.3, "band_gap_eV": 0.0, "states_at_fermi_level_per_eV_per_atom": 0.7, "unenhanced_sommerfeld_coefficient_mJ_per_K2_per_mol_of_atoms": 1.65, "density_g_per_cm3": 15.78, "volume_Å3_per_atom": 13.36, "magnetic_order": "ferromagnetic", "kind_of_order_is_decided_in_this_method": true, "net_moment_μB_per_formula_unit": 2.41, "formation_energy_with_spin_orbit_eV_per_atom": -0.086, "band_gap_with_spin_orbit_eV": 0.0, "states_at_fermi_level_with_spin_orbit_per_eV_per_atom": 0.69, "dimensions_of_bonding": 3, "is_polar": false, "nearest_neighbours_Å": {"Co–Co": 2.66, "Co–Pt": 2.66}, "neighbours": {"Co": "4 Co at 2.66 Å and 8 Pt (4 at 2.66 and 4 at 2.68 Å) [cuboctahedron]", "Pt": "8 Co (4 at 2.66 and 4 at 2.68 Å) and 4 Pt at 2.66 Å [cuboctahedron]"}, "lowest_mixture_of_other_formulas": [{"formula": "CoPt2", "space_group": "I4/mmm", "share_of_atoms": 0.6, "formation_energy_eV_per_atom": -0.152, "structure_is_from": "Alexandria"}, {"formula": "Co3Pt", "space_group": "P6_3/mmc", "share_of_atoms": 0.4, "formation_energy_eV_per_atom": -0.117, "structure_is_from": "the Materials Project"}], "energy_above_that_mixture_meV_per_atom": 43}, "measured": ["Measured on CoPt (P4/mmm): band gap 0 eV (metallic, no gap).", "Measured on PtCo (phase not stated): band gap 0 eV (metallic, no gap).", "Measured on PtCo (P4/mmm): density 15.5 g/cm³ (permanent magnet grade).", "Measured on CoPt (P4/mmm): density 15.7 g/cm³ (permanent-magnet alloy, 76.7 wt% Pt).", "Measured on CoPt (P4/mmm): formation enthalpy -25 kJ/mol (thermochemical compilation).", "Measured on CoPt (P4/mmm): formation enthalpy -25 kJ/mol, or -0.13 eV/atom (thermochemical compilation).", "Measured on CoPt (P4/mmm): net moment 1.2 μB/atom.", "Measured on CoPt (tetragonal, P4/mmm): saturation moment per atom 1.18 μB (low temperature).", "Measured on CoPt (tetragonal, P4/mmm): saturation moment per atom 1.18 μB.", "Measured on CoPt (P4/mmm): volume 13.34 Å³/atom (diffraction)."], "notes_on_the_results": {"notes": ["Another structure of this formula, a measured one (COD 1525472) in space group P4/mmm, lies 40 meV per atom below the crystal. That structure has a formation energy of −0.136 eV per atom and 13.3 Å³ per atom, and is listed with 2 atoms in its primitive cell. On its own mesh of k-points, that structure's gap is zero in r²SCAN."]}, "run_times": {"relaxation_and_ground_state": ["The learned potential PET-OMat, first guess at the structure, which DFT may not use (4 atoms): 9 s on 4 vCPUs (Intel Xeon).", "r²SCAN single point, 7 runs: from 7 s (4 atoms, 200 k-points, spin-polarised) to 19 s (8 atoms, 432 k-points, spin-polarised, light settings) on 4 vCPUs, summing to 83 s.", "r²SCAN single point, 6 runs (spin-polarised): from 9 s (8 atoms, 512 k-points, light settings) to 30 s (8 atoms, 882 k-points) on 16 vCPUs, summing to 94 s.", "r²SCAN relaxation (4 atoms, 800 k-points, spin-polarised, 5 steps): 16 s on 4 vCPUs (AMD EPYC).", "r²SCAN relaxation, 5 runs (spin-polarised): from 9 s (8 atoms, 336 k-points, 5 steps) to 31 s (8 atoms, 400 k-points, 6 steps) on 16 vCPUs, summing to 1.7 min.", "r²SCAN single point with band energies (4 atoms, 3,888 k-points, bands at 336 k-points, spin-polarised): 12 s on 16 vCPUs (AMD EPYC).", "r²SCAN single point with density of states (4 atoms, 15×15×15 k-mesh, spin-polarised): 14 s on 16 vCPUs (Intel Xeon).", "r²SCAN+SOC single point with density of states (4 atoms, 15×15×15 k-mesh): 31 s on 16 vCPUs (Intel Xeon).", "Together these used 75 vCPU-minutes."]}}